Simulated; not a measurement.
{"formula": "MgZnSe2", "space_group": "I-42d", "property": "band gap", "method": {"name": "HSE06, without phonons or spin–orbit coupling, but for the values that name the coupling", "program": "dft", "known_error": "In our tests on 150 semiconductors to which it gave 1 to 4 eV, HSE06 missed the measured gap by 0.3 eV on average, and was up to about 1 eV too narrow in ionic ones."}, "notes": ["The change that spin–orbit coupling makes to the gap is from HSE06 made self-consistent with it.", "In our tests on 16 gaps under 4 eV, HSE06 with the coupling was 0.2 eV narrower than measured on average, and it can be 1 eV narrower in an ionic crystal."], "values": {"band_gap_eV": 3.06, "gap_type": "direct", "valence_top_at": "Γ", "conduction_bottom_at": "Γ", "least_direct_gap_eV": 3.06, "band_gap_with_spin_orbit_eV": 2.93, "least_direct_gap_with_spin_orbit_eV": 2.93}, "structure": {"cell": {"a": 5.8, "c": 11.514}, "sites": [["Mg", "4a", 0, 0, 0], ["Zn", "4b", 0, 0, 0.5], ["Se", "8d", 0.2657, 0.25, 0.125]], "relaxed_in": "r²SCAN+rVV10", "starting_structure": "a calculated one from the Alexandria database"}, "ground_state": {"method": "r²SCAN+rVV10", "program": "dft", "energy_above_hull_meV_per_atom": 25, "band_gap_eV": 2.58, "magnetic_order": "none"}, "run_times": {"this_property": ["HSE06 single point (8 atoms, 75 k-points): 13 s on 16 vCPUs (AMD EPYC).", "r²SCAN+SOC single point with band energies (8 atoms, 32 k-points, with a search for the band edges over many further k-points): 13 s on 16 vCPUs (AMD EPYC).", "HSE06+SOC single point (8 atoms, 75 k-points): 96 s on 16 vCPUs (AMD EPYC).", "r²SCAN single point, 2 runs (8 atoms): 7 s (75 k-points) and 12 s (200 k-points) on 4 vCPUs (AMD EPYC).", "r²SCAN single point with band energies, 2 runs (8 atoms, 75 k-points): 9 s (bands at 3 k-points) and 16 s (bands at 49 k-points) on 4 vCPUs (AMD EPYC).", "Together these used 35 vCPU-minutes."]}}